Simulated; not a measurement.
{"formula": "SrSb", "space_group": "P-62m", "property": "orbital make-up of the electronic states", "method": {"name": "r²SCAN+rVV10, with Löwdin's projections of the states", "program": "our DFT code", "known_error": "In our tests on 61 crystals, our DFT code and VASP agreed within 0.05 eV on a centre and 1 point on a share nine times in ten, but another choice of orbitals often changes a share by 10 to 60% of itself, and typically moves a centre by 0.1 eV, or by 0.3 for an early metal's d and 0.7 for a metal's p."}, "notes": ["Our DFT code projects the states on free atoms' orbitals, made orthogonal by Löwdin's method, and our own script averages over energy, so counts and shares are approximate.", "A shell's centre is the mean energy of the middle 80% of its filled states, over all its element's atoms, and its marks are the means around their 10% and 90% points. Its count includes its share of the bonds, so a formally empty shell has one too.", "Energies are from the Fermi level, and states are counted down to −17 eV. A shell may have gaps between its marks, so its centre is a mean and needn't be a level. Weight in a distant band can pull a mark far out, and the centre too.", "Densities of states are of both spins, and are converged to about 5%, except beside narrow peaks and in dips. Those at the Fermi level are averaged over about 0.1 eV, so beside a steep edge they take in its tail.", "The rest of the states lies in shells that aren't named, such as most elements' outer s, or in no orbital, as between the atoms. Most metals' empty p shells aren't projected on, so their neighbours' counts and shares take in part of that weight.", "The empty d shell of Sr is projected on for the shares, and not for the counts.", "The d shell of Sr is wide enough to take in part of the neighbours' states, so its weight at the Fermi level can be too high.", "These states are calculated without spin–orbit coupling, which would split Sb 5p."], "caution": "The crystal's structure or ground state is in some doubt; see the notes after the results.", "values": {"filled_shells": {"Sb 5s": {"electrons_per_atom": 1.8, "centre_eV": -8.79, "lower_mark_eV": -9.9, "upper_mark_eV": -6.7}, "Sb 5p": {"electrons_per_atom": 4.4, "centre_eV": -1.86, "lower_mark_eV": -3.5, "upper_mark_eV": -0.8}}, "states_at_the_fermi_level_per_eV_per_atom": 0.028, "mean_states_per_eV_per_atom_in_ranges_from_the_fermi_level": {"−1.5 to 0 eV": 0.65, "−0.3 to 0 eV": 0.074, "0 to 0.3 eV": 0.042, "0 to 1.5 eV": 0.27}, "shares_at_the_fermi_level_percent": {"Sb 5p": 73, "Sr 4d": 23, "Sb 5s": 3, "the rest": 1}, "states_at_the_fermi_level_per_eV_per_atom_of_its_element": {"Sr 4d": 0.013, "Sb 5s": 0.002, "Sb 5p": 0.041}}, "structure": {"cell": {"a": 8.823, "c": 6.603}, "sites": [["Sr", "3f", 0.3182, 0, 0], ["Sr", "3g", 0.6519, 0, 0.5], ["Sb", "2e", 0, 0, 0.2812], ["Sb", "4h", "1/3", "2/3", 0.2236]], "relaxed_in": "r²SCAN+rVV10", "starting_structure": "a calculated one, made by putting other elements into a structure from the Materials Project or the Crystallography Open Database and relaxing it with the learned potential PET-OMat"}, "ground_state": {"method": "r²SCAN+rVV10", "program": "our DFT code", "energy_above_hull_meV_per_atom": 0, "magnetic_order": "none"}, "notes_on_the_results": {"notes": ["Within 1.5 eV of the Fermi level the density of states, per eV and atom and averaged over about 0.1 eV, is highest (1.49) at −1.05 eV. It stays above half of that from −1.33 to −0.78 eV. Within 1.5 eV of the Fermi level it is lowest (0.014) at +0.05 eV.", "The remaining notes are on the crystal's structure and ground state.", "The ground state's bands, in r²SCAN+rVV10, touch or overlap only slightly, and that functional can close a real gap.", "Spin–orbit coupling takes the ground state's density of states at the Fermi level from 0.03 to 0.05 per eV per atom."]}, "run_times": {"this_property": ["Our DFT code, r²SCAN+rVV10 single point with density of states, 2 runs (12 atoms, 150 k-points, 810-point k-mesh for the density of states): 44 to 61 s each on 16 vCPUs (AMD EPYC).", "Of these, the runs added for the analysis of the shells (methods run: r²SCAN+rVV10) used 12 vCPU-minutes.", "Of these, the runs added for the analysis of the Fermi level (methods run: r²SCAN+rVV10) used 16 vCPU-minutes.", "A calculation may also rest on runs that weren't added for it."]}}